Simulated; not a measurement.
{"formula": "BaMgPdGe2", "space_group": "I-4m2", "property": "orbital make-up of the electronic states", "method": {"name": "r²SCAN, with Löwdin's projections of the states", "program": "our DFT code", "known_error": "In our tests on 61 crystals, our DFT code and VASP agreed within 0.05 eV on a centre and 1 point on a share nine times in ten, but another choice of orbitals often changes a share by 10 to 60% of itself, and typically moves a centre by 0.1 eV, or by 0.3 for an early metal's d and 0.7 for a metal's p."}, "notes": ["Our DFT code projects the states on free atoms' orbitals, made orthogonal by Löwdin's method, and our own script averages over energy, so counts and shares are approximate.", "A shell's centre is the mean energy of the middle 80% of its filled states, over all its element's atoms, and its marks are the means around their 10% and 90% points. Its count includes its share of the bonds, so a formally empty shell has one too.", "Energies are from the Fermi level, and states are counted down to −12 eV, or −17 for Ba 5p, Ge 4s and Ge 4p. A shell may have gaps between its marks, so its centre is a mean and needn't be a level. Weight in a distant band can pull a mark far out, and the centre too.", "Densities of states are of both spins, and are converged to about 5%, except beside narrow peaks and in dips. Those at the Fermi level are averaged over about 0.1 eV, so beside a steep edge they take in its tail.", "The rest of the states lies in shells that aren't named, such as most elements' outer s, or in no orbital, as between the atoms. Most metals' empty p shells aren't projected on, so their neighbours' counts and shares take in part of that weight.", "The empty d shell of Ba is projected on for the shares, and not for the counts.", "The d shell of Ba is wide enough to take in part of the neighbours' states, so its weight at the Fermi level can be too high.", "These states are calculated without spin–orbit coupling, which would split Ba 5p."], "values": {"filled_shells": {"Ba 5p": {"electrons_per_atom": 6.0, "centre_eV": -13.13, "lower_mark_eV": -13.4, "upper_mark_eV": -11.9}, "Pd 4d": {"electrons_per_atom": 9.4, "centre_eV": -2.74, "lower_mark_eV": -3.7, "upper_mark_eV": -1.2}, "Ge 4s": {"electrons_per_atom": 1.6, "centre_eV": -8.26, "lower_mark_eV": -9.6, "upper_mark_eV": -3.9}, "Ge 4p": {"electrons_per_atom": 3.5, "centre_eV": -2.19, "lower_mark_eV": -5.2, "upper_mark_eV": -0.5}}, "states_at_the_fermi_level_per_eV_per_atom": 0.38, "mean_states_per_eV_per_atom_in_ranges_from_the_fermi_level": {"−1.5 to 0 eV": 0.64, "−0.3 to 0 eV": 0.41, "0 to 0.3 eV": 0.34, "0 to 1.5 eV": 0.25}, "shares_at_the_fermi_level_percent": {"Ge 4p": 53, "Ba 5d": 19, "Pd 4d": 15, "Ge 4s": 4, "the rest": 9}, "states_at_the_fermi_level_per_eV_per_atom_of_its_element": {"Ba 5d": 0.36, "Pd 4d": 0.29, "Ge 4s": 0.038, "Ge 4p": 0.5}}, "structure": {"cell": {"a": 4.493, "c": 11.101}, "sites": [["Ba", "2a", 0, 0, 0], ["Mg", "2c", 0, 0.5, 0.25], ["Pd", "2d", 0, 0.5, 0.75], ["Ge", "4e", 0, 0, 0.3818]], "relaxed_in": "r²SCAN", "starting_structure": "a calculated one from the Alexandria database"}, "ground_state": {"method": "r²SCAN", "program": "our DFT code", "energy_above_hull_meV_per_atom": 63, "magnetic_order": "none"}, "notes_on_the_results": {"notes": ["Within 1.5 eV of the Fermi level the density of states, per eV and atom and averaged over about 0.1 eV, is highest (0.88) at −0.60 eV. It stays above half of that from −1.78 to −0.23 eV, which reaches beyond those 1.5 eV. Within 1.5 eV of the Fermi level it is lowest (0.15) at +1.25 eV."]}, "run_times": {"this_property": ["Our DFT code, r²SCAN single point with density of states, 2 runs (5 atoms, 9×9×9 k-mesh, 16×16×16 k-mesh for the density of states): 58 to 66 s each on 4 vCPUs (AMD EPYC).", "Of these, the runs added for the analysis of the shells (methods run: r²SCAN) used 3.9 vCPU-minutes.", "Of these, the runs added for the analysis of the Fermi level (methods run: r²SCAN) used 4.4 vCPU-minutes.", "A calculation may also rest on runs that weren't added for it."]}}